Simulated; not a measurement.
{"formula": "Fe2CoAl", "space_group": "Immm", "property": "surface energy and work function", "of": {"face": "(0 0 1)", "terminations": ["Fe, with Fe at 0.20 Å beneath it as cut", "CoAl, with Fe at 1.94 Å beneath it as cut"]}, "method": {"name": "r²SCAN on a slab", "program": "dft", "known_error": "In our r²SCAN tests on four faces of Fe and Ni, work functions were 0.25 to 1.0 eV too low, and Fe's mean surface energy matched measurement; other magnets' are untested."}, "notes": ["The slab was started in the crystal's magnetic order, and no other was tried at the face.", "The surface stress is rough: in our test on one face of a metal, it went from 0.8 to 1.9 N/m with the mesh and the thickness.", "The moments are sizes, for each element's outermost atoms, however deep those lie. Each is within a sphere whose radius is about 0.4 of its atom's shortest bond, so a change in that bond at the face changes the value by that alone.", "The cut breaks 34.4 Fe–Al (2.59 to 2.78 Å) and 17.2 Fe–Co (2.42 Å) bonds per nm², for the two new faces together.", "The slab's two sides differ, so its energy and stress are their means, and any pair of numbers is in the order of the terminations.", "The slab is bare and stoichiometric. A learned potential (PET-OMat) chose its cut and starting positions, from which r²SCAN relaxed it, with its middle held. A reconstruction may have been missed, and no other thickness was tried.", "The remaining notes are on the crystal's structure and ground state.", "r²SCAN puts the magnetic metals Cr, Fe and Co too low in energy beside many of their compounds, so one that has been made can seem unstable, most of all where that element is among its competing phases.", "r²SCAN can give a metal moments that are too large, or that the real one lacks, and can choose the wrong order."], "structure": {"cell": {"a": 2.912, "b": 3.996, "c": 8.152}, "sites": [["Fe", "4i", 0, 0, 0.2376], ["Co", "2b", 0, 0.5, 0.5], ["Al", "2d", 0.5, 0, 0.5]], "relaxed_in": "r²SCAN", "starting_structure": "a calculated one from the Alexandria database", "slab": {"atoms": 12, "thickness_A": 12.2, "surface_cell": {"a": 2.91, "b": 4.0, "gamma": 90.0}}}, "values": {"mean_surface_energy_J_per_m2": 2.34, "work_function_eV": [4.72, 4.71], "mean_tensile_surface_stress_averaged_over_directions_N_per_m": 1.7, "outer_atoms_move_out_from_slab_middle_A": [{"Fe": 0.06}, {"Al": -0.03, "Co": -0.03}], "moment_within_spheres_of_topmost_atoms_μB": [{"Fe": 2.99, "Co": 1.52}, {"Fe": 2.71, "Co": 1.62}], "their_moment_within_spheres_in_the_crystal_μB": [{"Fe": 2.7, "Co": 1.55}, {"Fe": 2.7, "Co": 1.55}]}, "ground_state": {"method": "r²SCAN", "program": "dft", "energy_above_hull_meV_per_atom": 51, "magnetic_order": "ferromagnetic"}, "run_times": {"this_property": ["The learned potential PET-OMat, first guess at the structure, which DFT may not use (4 atoms): 8 s on 4 vCPUs (AMD EPYC).", "The learned potential PET-OMat, screening and relaxations of candidate slabs, 3 runs (at most 96 atoms): from 27 s (1 face) to 94 s (13 faces) on 16 vCPUs (AMD EPYC), summing to 2.5 min.", "r²SCAN relaxation in a fixed cell (24 atoms, 64 k-points, spin-polarised, cell with vacuum, 5 steps): 5 s on one H100 GPU.", "r²SCAN relaxation in a fixed cell, 2 runs (12 atoms, spin-polarised, cell with vacuum): 82 s (130 k-points, 5 steps) and 3.1 min (104 k-points, 4 steps) on 4 vCPUs.", "r²SCAN relaxation in a fixed cell (24 atoms, 52 k-points, spin-polarised, cell with vacuum, 6 steps): 77 s on 16 vCPUs (AMD EPYC).", "r²SCAN single point, 4 runs (spin-polarised): from 22 s (4 atoms, 4,256 k-points) to 1.7 min (24 atoms, 132 k-points, cell with vacuum) on 16 vCPUs, summing to 3.8 min.", "r²SCAN single point, 4 runs (spin-polarised): from 35 s (4 atoms, 19×19×19 k-mesh) to 3.1 min (12 atoms, 266 k-points, cell with vacuum) on 4 vCPUs, summing to 7.9 min.", "Together these used 2.8 vCPU-hours and 5 s of an H100.", "These runs were for 4 cuts of its faces together."]}}